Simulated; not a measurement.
{"formula": "SrNi2S4", "space_group": "P2_1/m", "property": "core-level shift in X-ray photoemission", "of": {"line": "S 2p", "reference": "2H-TaS₂, in space group 194"}, "method": {"name": "r²SCAN without spin–orbit coupling, with a core electron taken out of one atom in a supercell of 56 atoms, and the valence electrons relaxed (ΔSCF). Our own script subtracts the reference crystal's result", "program": "VASP 6.6.1, with our DFT code and pydefect 0.10.1 for a charged supercell's images", "known_error": "In our tests on 31 lines of mostly covalent crystals with a gap and no oxygen or halogen, it missed the measured shifts by 0.3 eV on average, usually too high, and by about 0.9 in diamond, AlN and ZnS, while in ionic oxides most shifts were about 1 eV too high."}, "notes": ["The hole leaves the supercell charged. The screening part includes a correction of +0.19 eV for its periodic images, with the electrons' permittivity of 8.4 to 12.8 that our DFT code gives in r²SCAN.", "Counted from the valence band's top, as the known error's measurements of such crystals are too, a shift tells as much of that top as of the atom's charge. Counted from the Fermi level, as most spectra are, the line would lie higher by up to that top's real distance from the conduction band. The top is r²SCAN's, whose error differs between kinds of state, so a small shift between two crystals with unlike tops may be the functional's.", "The sites of S are numbered as the structure lists them, and a value without a site is the mean over its atoms.", "A positive shift is a higher binding energy than the reference's. The initial-state part is from the level's depth in the ground state, and the screening part is positive where the hole is screened less well than in the reference. Satellites, vibrations and surfaces are left out.", "The level's depth is from the crystal's own cell, and the screening part from two runs of the supercell with the same settings, with the hole and without. There the hole's atom is a species of its own, and the others may have softer PAW files.", "The reference was calculated at its measured structure."], "values": {"binding_energy_from_the_valence_band_top_eV": 161.54, "binding_energy_shift_eV": 0.73, "initial_state_part_eV": 0.5, "screening_part_eV": 0.23, "binding_energy_from_the_valence_band_top_by_site_eV": {"S1": 162.38, "S2": 161.26, "S3": 161.25}, "binding_energy_shift_by_site_eV": {"S1": 1.57, "S2": 0.45, "S3": 0.44}, "initial_state_part_by_site_eV": {"S1": 1.33, "S2": 0.14, "S3": 0.27}, "screening_part_by_site_eV": {"S1": 0.25, "S2": 0.31, "S3": 0.17}, "counted_from": "the valence band's top", "reference_counted_from": "the Fermi level"}, "structure": {"cell": {"a": 6.291, "b": 6.437, "c": 6.968, "beta": 107.98}, "sites": [["Sr", "2e", 0.2984, 0.25, 0.5007], ["Ni", "2a", 0, 0, 0], ["Ni", "2e", 0.5159, 0.25, 0.0066], ["S", "2e", 0.0369, 0.25, 0.7966], ["S", "2e", 0.8018, 0.25, 0.5048], ["S", "4f", 0.3636, 0.0065, 0.1384]], "relaxed_in": "r²SCAN", "starting_structure": "a guess, made by putting other elements into a known structure and scaling its cell"}, "ground_state": {"method": "r²SCAN", "program": "our DFT code", "energy_above_hull_meV_per_atom": 86, "magnetic_order": "none"}, "notes_on_the_results": {"notes": ["The remaining notes are on the crystal's structure and ground state.", "At its size, the gap in r²SCAN is typically 20 to 40% too narrow, by our tests, and can be under half the real one."]}, "run_times": {"this_property": ["Our DFT code, r²SCAN DFPT permittivity and Born charges with their ground state (14 atoms, 120 k-points, further k-points of its own for the field's response): 61 s on 16 vCPUs (Intel Xeon).", "pydefect, image-charge correction: 1 s on 4 vCPUs (AMD EPYC).", "Its runs, timed or not, include those on its reference."]}}